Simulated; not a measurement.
{"formula": "KBa4Sb3O", "space_group": "I4/mcm", "property": "effective masses", "method": {"name": "r²SCAN+rVV10 without spin–orbit coupling or phonons, as the bare bands' conductivity masses, averaged over each edge's carriers at 300 K", "program": "The DFT code and BoltzTraP2 26.3.1", "known_error": "We have no test on bands as narrow as its holes', whose masses depend strongly on the functional, and whose real carriers often hop as small polarons, while in our tests the electrons' masses of 12 semiconductors were 8% off HSE06's."}, "notes": ["A carrier's mass is the harmonic mean over directions.", "The distance to the next band is the least at one k-point, among the states within 0.1 eV of the edge.", "Spin–orbit coupling on its heavy atoms can change the masses markedly.", "Coordinates of k are in the reciprocal axes of the conventional cell.", "The remaining notes are on the crystal's structure and ground state.", "The gap in r²SCAN+rVV10 is typically 20 to 30% too narrow, by our tests."], "values": {"electron_mass_mₑ": 0.84, "electron_masses_by_direction_mₑ": {"in the ab plane": 0.59, "along c": 6.5}, "electron_density_of_states_mass_mₑ": 5.9, "effective_density_of_conduction_states_at_300_K_per_cm3": 3.6e+20, "conduction_bottom_at": "near k = (0.28, 0.28, 0)", "distance_to_the_next_conduction_band_eV": 0.0, "hole_mass_mₑ": 3.3, "hole_masses_by_direction_mₑ": {"in the ab plane": 2.4, "along c": 10}, "hole_density_of_states_mass_mₑ": 5.2, "effective_density_of_valence_states_at_300_K_per_cm3": 3e+20, "valence_top_at": "Γ", "distance_to_the_next_valence_band_eV": 0.0}, "structure": {"cell": {"a": 8.839, "c": 16.552}, "sites": [["K", "4c", 0, 0, 0], ["Ba", "16l", 0.159, 0.659, 0.1546], ["Sb", "4a", 0, 0, 0.25], ["Sb", "8h", 0.3843, 0.8843, 0], ["O", "4b", 0, 0.5, 0.25]], "relaxed_in": "r²SCAN+rVV10", "starting_structure": "a calculated one from the Materials Project"}, "ground_state": {"method": "r²SCAN+rVV10", "program": "dft", "energy_above_hull_meV_per_atom": 0, "magnetic_order": "none"}, "run_times": {"this_property": ["r²SCAN+rVV10 single point with band energies, 6 runs (18 atoms, 16 k-points): from 12 s (bands at 18 k-points) to 88 s (bands at 320 k-points) on 16 vCPUs (AMD EPYC), summing to 5.5 min.", "BoltzTraP2, band interpolation and Boltzmann transport (18 atoms, 8 bands, 618 irreducible k-points): 13 s on 4 vCPUs (AMD EPYC).", "Together these used 89 vCPU-minutes."]}}